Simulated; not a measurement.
{"formula": "MnWO4", "space_group": "Cmcm", "property": "refractive index and optical absorption", "method": {"name": "r²SCAN+U by independent particles, moved to HSE06's gap, without excitons, local fields, phonons or spin–orbit coupling", "program": "dft", "known_error": "We have no test on magnets, and in our tests on 54 other crystals with direct gaps over 1.2 eV, it missed the refractive index measured below the gap by 3% on average."}, "notes": ["In a magnet one shift for all transitions is crude, and those within an ion's own shell, which colour many such crystals, are missing. If p, d or f levels of W form a band edge, spin–orbit coupling mixes them, which can brighten a weak or forbidden transition, though not one that parity forbids.", "The onsets share the error of HSE06's gap. In our tests on 44 magnetic insulators of 3d metals, HSE06 missed the measured gap, mostly an edge of absorption, by 0.7 eV on average, and was usually too wide.", "The remaining notes are on the crystal's structure and ground state.", "In our tests on oxides of divalent Mn or Ni, the gap in r²SCAN with a U was mostly too narrow, by up to 1.8 eV.", "r²SCAN+U can choose the wrong magnetic order, or give one to a crystal that really has none."], "caution": "The crystal's structure or ground state is in some doubt; see the notes after the results.", "structure": {"cell": {"a": 5.882, "b": 8.806, "c": 6.645}, "sites": [["Mn", "4a", 0, 0, 0], ["W", "4c", 0, 0.3553, 0.25], ["O", "8f", 0, 0.2382, 0.036], ["O", "8g", 0.2471, 0.9726, 0.25]], "relaxed_in": "r²SCAN+U (U = 1.7 eV on Mn and 3 eV on W)", "starting_structure": "a calculated one from the Open Quantum Materials Database"}, "values": {"refractive_index_at_long_wavelengths": 1.94, "electronic_permittivity": 3.78, "refractive_index_at_589_nm": 1.99, "refractive_index_at_589_nm_by_polarisation": {"along a": 1.97, "along b": 2.01, "along c": 1.98}, "birefringence_at_long_wavelengths": 0.038, "birefringence_at_589_nm": 0.04, "abbe_number": 30, "onset_of_direct_absorption_at_1_per_μm_eV": 4.72, "onset_above_band_gap_eV": 0.1, "onset_of_direct_absorption_at_10_per_μm_eV": 4.77, "direct_absorption_at_589_nm_per_μm": 0, "efficiency_of_an_ideal_solar_cell_0.5_μm_thick_by_direct_absorption_percent": 0.0}, "measured": ["Measured on MnWO4 (monoclinic wolframite-type, P2/c): electronic permittivity 5.59 (single crystal, along a, 10 K, polarized infrared reflectivity).", "Measured on MnWO4 (monoclinic wolframite-type, P2/c): electronic permittivity 5.48 (single crystal, along b, 10 K, polarized infrared reflectivity).", "Measured on MnWO4 (huebnerite, P2/c): refractive index 2.22 (at 589 nm).", "Measured on MnWO4 (P2/c): refractive index 2.24 (at 589 nm, mean index, averaged over directions).", "Measured on MnWO4 (hübnerite, P2/c): size of the birefringence 0.13 (single crystal, at 589 nm)."], "ground_state": {"method": "r²SCAN+U", "program": "dft", "energy_above_hull_meV_per_atom": 74, "magnetic_order": "antiferromagnetic"}, "notes_on_the_results": {"notes": ["Every transition is moved up by 0.92 eV, which makes the least direct gap 4.69 eV, as in HSE06. The band gap in HSE06 is 4.63 eV, and without phonons nothing is absorbed between the two.", "The transition across r²SCAN+U's least direct gap is forbidden or nearly so: its Kane energy 2|p|²/m is under 0.01 eV. The first transition at that point whose mean Kane energy is 1 eV or more lies 0.68 eV higher. But absorption is strong just above that gap, so the transition across the least direct gap doesn't describe the edge.", "The polarisations' onsets lie close together: their spread, from where one reaches 1 per μm to where all do, is 0.02 eV.", "Up to 12 eV, the mean ε₂, smoothed by 0.1 eV, has peaks of 2.8 at 5.2 eV, 5.8 at 7.3 eV and 4.5 at 10.4 eV.", "The remaining notes are on the crystal's structure and ground state.", "The crystal lies 74 meV per atom above another structure of this formula, a measured one (COD 9013908) in space group P2/c."]}, "run_times": {"this_property": ["HSE06 single point with band energies (24 atoms, 24 k-points, bands at 5 k-points, spin-polarised): 41 s on 16 vCPUs (Intel Xeon).", "r²SCAN+U single point with independent-particle optics (24 atoms, 120 k-points, 60-point k-mesh for the optics, 220 bands, k·p interpolation between the k-points, spin-polarised): 1.9 min on 16 vCPUs (Intel Xeon).", "r²SCAN+U single point with independent-particle optics (24 atoms, 120 k-points, 1 k-point for the optics, 82 empty bands, spin-polarised): 1.7 min on 16 vCPUs (Intel Xeon).", "Together these used 69 vCPU-minutes."]}}